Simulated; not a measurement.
{"what": "The passage of one Cu atom through monolayer 1H-WS₂ with no defect.", "series": ["Metals through monolayer 1H-WS₂ with no defect (the metal changes)", "Cu through openings in monolayer 1H-WS₂ (the opening changes)", "Cu through sheets with no defect (the sheet changes)"], "method": "Plane-wave PAW DFT in our DFT code, with a smooth cutoff about 450 eV, Gaussian smearing of 0.01 eV, a dipole correction and a search for lower electronic states at each minimum and top. Structures, and every value that names no other method, are from r²SCAN+rVV10 on Γ alone, at its own lattice constant. The values of HSE06+rVV10, rev-vdW-DF2, RPBE are single points at those structures, and not their own minima or saddles. HSE06's rVV10 has our DFT code's own fitted damping. RPBE has no dispersion. Each value under energies includes the change that r²SCAN+rVV10 gave on a Γ-centred 3×3 k-mesh. The periodic cell is neutral, with one guest, and the sheet free-standing, with no substrate, metal film or field. Energies are static, with no zero-point or thermal terms, and with collinear spin and no spin–orbit coupling.", "search": "The learned potential PET-MAD-S 1.6 proposed the structures: it dropped the atom on up to ten spots of each face (or of one, where they're alike) and put it at 16 random places in the sheet, all within 2.4 Å of the cell's middle, and relaxed 10 ways through, of which 2 had their minima relaxed in DFT. The minima and tops given here were then relaxed in r²SCAN+rVV10, with every atom free and the cell fixed, the tops by a climbing elastic band. The atom was also dropped on any of the usual sites that those lacked in r²SCAN+rVV10 itself. The path is the lowest over all those hops, which may be joined through copies by symmetry. Hops that looked far lower than the highest weren't climbed. No path was tried on which the atom stays behind in place of one of the sheet's, so a lower route may exist.", "lab_check": "The barriers are unchecked, as we found no measured one for a metal's passage through a known opening. Against related measurements, mostly on supported sheets or bulk crystals, r²SCAN+rVV10 missed two of our marks. Taking a top under the free atom's energy plus 0.3 eV as passable, it gave 4 of 5 reported outcomes (3 of them inferred with DFT's help), but not the only one that was blocked, Au at bilayer silica. For K on graphene it gave a binding 46% (0.46 eV) stronger, and a height just over 7% lower, than those on graphite, against marks of 25% and 7%. It met our marks on 6 bond lengths in graphene's holes (1.2% off on average; 4 are EXAFS fits of N-doped carbon powders) and on adatoms' sites and magnetism (5 of 6 right, but not Co's site).", "known_errors": "The search can miss a lower path or minimum. A second one, with other random starts and twice the effort, moved 5 of 58 random cases' barriers by over 0.1 eV: one down by 0.4 eV (53%), and four up by 8 to 14%. Another learned potential led DFT to a barrier over 0.1 eV lower in 2 of 27 (by 4 to 5%), and to such a deeper minimum in 1 of 28 (by 7% of its binding). Cells about twice as large moved 10 barriers by 0.05 eV on average (1.5% of their mean, but 45% of the smallest), and their binding energies by up to 7%, though the cases that depend most on the k-mesh weren't among them. In 4 cases VASP, on the same structures, differed by up to 0.02 eV in the barrier (at most 8%) and up to 0.13 eV in the binding energy (29% of that one).", "definitions": "A minimum counts if the guest has pulled none of the sheet's atoms from its place, or else only where no other was found. A landing is the lowest such one that an atom dropped from that side relaxed into, which can lie within the sheet, or at which the proposed paths stopped at over 2.1 Å from the middle on that side, if the way from there has the same top. A barrier is the path's top over that landing, so it leaves out the energy to get away again afterwards. The binding energy is the free atom's and the empty sheet's, less that of the deepest minimum that counts, which needn't lie on the path. A height is over the sheet's middle plane, as that lies about the atom. The solid metal is fcc Cu.", "empty_sheet": {"cell": "W27S54", "unstrained_lattice_constant_A": 3.17, "faces_are_alike": true, "widest_straight_channel_radius_to_the_nuclei_A": 1.83, "cell_moment_muB": {"r²SCAN+rVV10": 0.0, "HSE06+rVV10": 0.0, "rev-vdW-DF2": 0.0, "RPBE": 0.0}, "highest_filled_and_lowest_empty_level_from_the_upper_vacuum_eV": {"r²SCAN+rVV10": [-5.95, -3.98], "HSE06+rVV10": [-6.19, -3.83]}}, "free_atom_moment_muB": {"r²SCAN+rVV10": 1.0, "HSE06+rVV10": 1.0, "rev-vdW-DF2": 1.0, "RPBE": 1.0}, "energies": {"barrier_from_above_eV": {"r²SCAN+rVV10": 4.47, "HSE06+rVV10": 4.62, "rev-vdW-DF2": 4.66, "RPBE": 5.04}, "binding_energy_eV": {"r²SCAN+rVV10": 1.45, "HSE06+rVV10": 0.96, "rev-vdW-DF2": 1.11, "RPBE": 0.54}, "top_over_the_free_atom_eV": {"r²SCAN+rVV10": 3.02, "HSE06+rVV10": 3.66, "rev-vdW-DF2": 3.55, "RPBE": 4.5}, "deepest_minimum_over_the_solid_metal_eV": {"r²SCAN+rVV10": 2.69}, "top_over_the_solid_metal_eV": {"r²SCAN+rVV10": 7.16}}, "agreement": {"barrier_from_above": "The 4 functionals span 0.57 eV (13% of r²SCAN+rVV10's value), and agree on the sign.", "binding_energy": "The 4 functionals span 0.91 eV (63% of r²SCAN+rVV10's value), and agree on the sign.", "top_over_the_free_atom": "The 4 functionals span 1.48 eV (49% of r²SCAN+rVV10's value), and agree on the sign."}, "rates": {"about": "log₁₀ of the passages a second of an atom at the upper landing, by Arrhenius's law with an assumed, and not calculated, attempt frequency of 10¹³ per second. It leaves out getting away on the far side, and the atom's leaving by easier ways.", "at_100_C": {"r²SCAN+rVV10": -47.4, "HSE06+rVV10": -49.4, "rev-vdW-DF2": -49.9, "RPBE": -55.1, "spread_in_decades": 7.7}, "at_400_C": {"r²SCAN+rVV10": -20.5, "HSE06+rVV10": -21.6, "rev-vdW-DF2": -21.9, "RPBE": -24.7, "spread_in_decades": 4.3}}, "landing_from_above": {"height_A": 2.83, "nearest_neighbours_A": {"S": [2.25, 2.25, 2.25], "W": [2.84]}, "guest_hirshfeld_moment_muB": 0.39, "guest_bader_charge_e": 0.35, "largest_move_of_a_sheet_atom_A": 0.07, "cell_moment_muB": {"r²SCAN+rVV10": 1.0, "HSE06+rVV10": 1.0, "rev-vdW-DF2": 1.0, "RPBE": 1.0}, "highest_filled_and_lowest_empty_level_from_the_upper_vacuum_eV": {"r²SCAN+rVV10": [-4.3, -3.98], "HSE06+rVV10": [-4.2, -3.78]}}, "top_of_the_path": {"height_A": -0.0, "nearest_neighbours_A": {"W": [2.21, 2.23, 2.23], "S": [2.38, 2.38, 2.38, 2.38, 2.52, 2.52]}, "guest_hirshfeld_moment_muB": 0.12, "guest_bader_charge_e": 0.24, "largest_move_of_a_sheet_atom_A": 0.46, "cell_moment_muB": {"r²SCAN+rVV10": 1.0, "HSE06+rVV10": 1.0, "rev-vdW-DF2": 1.0, "RPBE": 1.0}, "highest_filled_and_lowest_empty_level_from_the_upper_vacuum_eV": {"r²SCAN+rVV10": [-5.03, -4.56], "HSE06+rVV10": [-5.39, -4.42]}, "energy_of_bending_the_sheet_alone_eV": 4.11}, "path": {"about": "From above to below, in r²SCAN+rVV10, without the finer mesh. Energies count from the landing from above, and the images' include the smearing's entropy.", "steps": [{"minimum_eV": 0.0, "height_A": 2.83, "nearest_neighbours_A": {"S": [2.25, 2.25, 2.25], "W": [2.84]}}, {"hop": "not climbed, as it looked far lower than the highest"}, {"minimum_eV": 0.18, "height_A": 3.02, "nearest_neighbours_A": {"S": [2.33, 2.33, 2.33]}}, {"hop": "climbed", "top_eV": 4.44, "images_height_A": [3.02, 2.26, 1.46, 0.78, -0.0, -0.74, -1.52, -2.23, -3.02], "images_eV": [0.18, 0.81, 1.73, 2.91, 4.44, 3.02, 1.64, 0.86, 0.18], "images_cell_moment_muB": [1.0, 1.0, 1.0, 1.0, 1.0, 1.0, 1.0, 1.0, 1.0]}, {"minimum_eV": 0.18, "height_A": -3.02, "nearest_neighbours_A": {"S": [2.33, 2.33, 2.33]}}, {"hop": "not climbed, as it looked far lower than the highest"}, {"minimum_eV": 0.0, "height_A": -2.83, "nearest_neighbours_A": {"S": [2.25, 2.25, 2.25], "W": [2.84]}}], "higher_paths_tops_eV": [4.91]}, "structures": {"about": "Cartesian positions in Å, from r²SCAN+rVV10, of the guest and of 24 of the sheet's atoms about its way.", "cell": [[14.265, 8.236, 0.0], [-14.265, 8.236, 0.0], [0.0, 0.0, 17.0]], "empty": ["W 4.76 -0.92 0.00", "W 3.17 1.83 0.00", "S 4.76 0.92 1.56", "S 4.76 0.92 -1.56", "W 0.00 1.83 0.00", "S 1.59 0.92 1.56", "S 1.59 0.92 -1.56", "S 0.00 3.66 1.56", "S 0.00 3.66 -1.56", "W 0.00 -3.66 0.00", "S 1.58 -4.58 1.56", "S 1.58 -4.58 -1.56", "W -1.58 -0.92 0.00", "S 0.00 -1.83 1.56", "S 0.00 -1.83 -1.56", "W 3.17 -3.66 0.00", "W 1.59 -0.92 0.00", "S 3.17 -1.83 1.56", "S 3.17 -1.83 -1.56", "S -3.17 -1.83 1.56", "S -3.17 -1.83 -1.56", "W -3.17 1.83 0.00", "S -1.58 0.92 1.56", "S -1.58 0.92 -1.56"], "landing_from_above": ["Cu 1.58 -0.92 2.86", "W 4.76 -0.91 0.01", "W 3.18 1.83 0.01", "S 4.77 0.92 1.57", "S 4.75 0.91 -1.56", "W -0.01 1.83 0.01", "S 1.59 0.96 1.62", "S 1.59 0.90 -1.54", "S -0.01 3.67 1.56", "S 0.00 3.65 -1.56", "W 0.01 -3.67 0.01", "S 1.58 -4.59 1.57", "S 1.59 -4.57 -1.56", "W -1.59 -0.91 0.01", "S -0.04 -1.85 1.62", "S 0.01 -1.82 -1.54", "W 3.16 -3.67 0.01", "W 1.58 -0.92 0.03", "S 3.21 -1.85 1.62", "S 3.16 -1.82 -1.54", "S -3.18 -1.83 1.56", "S -3.16 -1.82 -1.56", "W -3.18 1.83 0.00", "S -1.60 0.92 1.57", "S -1.58 0.91 -1.56"], "top_of_the_path": ["Cu 0.07 -0.04 0.00", "W 4.84 -0.97 0.00", "W 3.21 1.84 0.00", "S 4.77 0.89 1.56", "S 4.77 0.89 -1.56", "W -0.06 2.19 0.00", "S 1.61 0.93 1.53", "S 1.61 0.93 -1.53", "S -0.01 3.84 1.64", "S -0.01 3.84 -1.64", "W 0.01 -3.70 0.00", "S 1.61 -4.58 1.56", "S 1.61 -4.58 -1.56", "W -1.93 -1.04 0.00", "S -0.01 -1.86 1.53", "S -0.01 -1.86 -1.53", "W 3.26 -3.70 0.00", "W 1.98 -1.15 0.00", "S 3.37 -1.95 1.67", "S 3.37 -1.95 -1.67", "S -3.33 -1.91 1.64", "S -3.33 -1.91 -1.64", "W -3.22 1.86 0.00", "S -1.66 0.96 1.54", "S -1.66 0.96 -1.54"]}, "run_times": ["relaxation with r²SCAN+rVV10 in our DFT code (3 atoms): 5 s on 8 vCPUs (AMD EPYC).", "starting structures, relaxed by the learned potential PET-MAD-S 1.6 (81 atoms): 47 s on 4 vCPUs (AMD EPYC).", "r²SCAN+rVV10 relaxations in our DFT code, with searches for lower electronic states, 6 runs (81 to 82 atoms): 54 to 192 s each on 16 vCPUs (AMD EPYC).", "a search for resting places and paths, by the learned potential PET-MAD-S 1.6 (82 atoms): 804 s on 8 vCPUs (Intel Xeon).", "r²SCAN+rVV10 climbing elastic band in our DFT code, with a search for lower electronic states at its top, 2 runs (82 atoms): 877 to 888 s each on 16 vCPUs (AMD EPYC).", "single points in our DFT code, with searches for lower electronic states, by r²SCAN+rVV10, rev-vdW-DF2, RPBE, 4 runs (1 to 82 atoms): 31 to 351 s each on 16 vCPUs (AMD EPYC).", "HSE06+rVV10 single point in our DFT code, started from r²SCAN+rVV10's, with searches for lower electronic states, 4 runs (1 to 82 atoms): 22 to 58 s each on one H200.", "single points in our DFT code, with searches for lower electronic states, by r²SCAN+rVV10 (81 atoms): 110 s on 16 vCPUs (AMD EPYC).", "r²SCAN+rVV10 relaxation of the solid metal in our DFT code (1 atoms): 8 s on 8 vCPUs (AMD EPYC)."]}